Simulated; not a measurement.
{"formula": "Mg8Au3Bi2", "space_group": "Cmmm", "property": "electric field gradients and quadrupole couplings", "method": {"name": "r²SCAN", "program": "dft", "known_error": "These runs use's own PAW data, which differ from the ground state's."}, "notes": ["Spin–orbit coupling is left out, which can move the gradients at and beside Au and Bi. In our tests it moved some heavy elements' by next to nothing, and Bi's in Bi₂Se₃ by over half."], "structure": {"cell": {"a": 9.055, "b": 14.638, "c": 4.511}, "sites": [["Mg", "4i", 0, 0.1055, 0], ["Mg", "4i", 0, 0.3805, 0], ["Mg", "8q", 0.2512, 0.1131, 0.5], ["Au", "2c", 0.5, 0, 0.5], ["Au", "4g", 0.2556, 0, 0], ["Bi", "4j", 0, 0.2413, 0.5]], "relaxed_in": "r²SCAN", "starting_structure": "a calculated one from the Alexandria database"}, "values": {"sites": {"Mg1": {"Vzz_1e21_V_per_m2": -1.41, "asymmetry": 0.43, "isotope": "25Mg", "quadrupole_coupling_size_MHz": 6.78, "highest_NQR_line_MHz": 1.97}, "Mg2": {"Vzz_1e21_V_per_m2": 0.24, "asymmetry": 0.12, "isotope": "25Mg", "quadrupole_coupling_size_MHz": 1.14, "highest_NQR_line_MHz": 0.341}, "Mg3": {"Vzz_1e21_V_per_m2": 1.49, "asymmetry": 0.03, "isotope": "25Mg", "quadrupole_coupling_size_MHz": 7.16, "highest_NQR_line_MHz": 2.15}, "Au1": {"Vzz_1e21_V_per_m2": 19.4, "asymmetry": 0.03, "isotope": "197Au", "quadrupole_coupling_size_MHz": 257, "highest_NQR_line_MHz": 129}, "Au2": {"Vzz_1e21_V_per_m2": -25.2, "asymmetry": 0.15, "isotope": "197Au", "quadrupole_coupling_size_MHz": 333, "highest_NQR_line_MHz": 167}, "Bi": {"Vzz_1e21_V_per_m2": 26.1, "asymmetry": 0.05, "Vzz_axis": "along b", "isotope": "209Bi", "quadrupole_coupling_size_MHz": 267, "highest_NQR_line_MHz": 44.5}}}, "ground_state": {"method": "r²SCAN", "program": "dft", "energy_above_hull_meV_per_atom": 39, "magnetic_order": "none"}, "notes_on_the_results": {"notes": ["The gradients are for atoms at rest. Vzz is the tensor's principal value of largest size. A coupling is the size of eQVzz/h, for the isotope's tabulated quadrupole moment Q (Stone, IAEA, INDC(NDS)-0833, 2021, and for Bi arXiv:2503.19488). A site's number counts its element's sites in the structure's order.", "By Löwdin's projections in the DFT code, Bi's p orbital along the axis of Vzz holds 1.57 electrons, and the two across it 1.67 each on average. These counts move charge from anions to cations, so they compare only between sites with like neighbours, and to about 0.03 electron. In our tests an imbalance of under 0.2 electron followed the gradient poorly.", "The gradient at Au1 and Au2 is less sure than the known error says. Those of linear gold(I) were 11 to 38% too small, and those of square-planar gold(III) up to 1.9 mm/s off, most of all where the measured one is near zero.", "At Mg1, Mg2, Mg3, Au1 and Au2, a coarser mesh of k-points may change the gradient by up to a quarter, or by 0.04 × 10²¹ V/m² where it is small."]}, "run_times": {"this_property": ["r²SCAN single point with electric field gradients (13 atoms, 600 k-points): 2.8 min on 4 vCPUs (Intel Xeon).", "r²SCAN single point with electric field gradients on a coarser k-mesh as a check (13 atoms, 288 k-points): 52 s on 4 vCPUs (Intel Xeon).", "r²SCAN single point (13 atoms, 288 k-points): 18 s on 16 vCPUs (AMD EPYC).", "Together these used 20 vCPU-minutes."]}}